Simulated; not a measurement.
{"formula": "HfZr2AuN", "space_group": "P4/mmm", "property": "Bader charges", "method": {"name": "r²SCAN, with Bader's analysis of the density", "program": "our DFT code", "known_error": "In our tests on over 100 crystals, our DFT code's and VASP's mean charges of an element differed by 0.01 e in the median, and by about 0.3 e at most, in perchlorates, where our DFT code's match a calculation with all the electrons."}, "notes": ["A Bader charge is not an oxidation state: in a salt it's usually smaller, and in an alloy it also counts how the atoms share the space.", "Our own script averages the atoms' charges, and gives any maximum of the density on a bond between two like atoms of a non-metal or metalloid to those atoms.", "Electrons between the atoms, as in an electride, count as an atom's unless the density has a maximum there.", "The values leave out spin–orbit coupling."], "structure": {"cell": {"a": 4.445, "c": 4.389}, "sites": [["Hf", "1a", 0, 0, 0], ["Zr", "2e", 0, 0.5, 0.5], ["Au", "1c", 0.5, 0.5, 0], ["N", "1b", 0, 0, 0.5]], "relaxed_in": "r²SCAN", "starting_structure": "a calculated one from the Alexandria database"}, "values": {"mean_charges_e": {"Hf": 1.49, "Zr": 1.51, "Au": -2.41, "N": -2.11}, "mean_basin_volumes_Å3": {"Hf": 15.1, "Zr": 14.6, "Au": 30.7, "N": 11.8}}, "ground_state": {"method": "r²SCAN", "program": "our DFT code", "energy_above_hull_meV_per_atom": 91, "magnetic_order": "none"}, "run_times": {"this_property": ["Our DFT code, r²SCAN single point with Bader charges (5 atoms, 1,008 k-points): 22 s on 4 vCPUs (Intel Xeon)."]}}